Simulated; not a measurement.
{"formula": "Ba8ZnSn2", "space_group": "C2/m", "property": "electric field gradients and quadrupole couplings", "method": {"name": "r²SCAN", "program": "dft", "known_error": "In our tests on 74 crystals, none a known magnet or with a U, 83 quadrupole couplings lay typically 10% from the measured ones, but small ones can be far off, and in four salts with nearly degenerate d orbitals Fe's Mössbauer splittings were mostly 1.6 to 3 times too large."}, "notes": ["The gradients are for atoms at rest. Vzz is the tensor's principal value of largest size. A coupling is the size of eQVzz/h, for the isotope's tabulated quadrupole moment Q (Stone, IAEA, INDC(NDS)-0833, 2021). A site's number counts its element's sites in the structure's order.", "Spin–orbit coupling is left out, which can move the gradients at and beside Sn. In our tests it moved some heavy elements' by next to nothing, and Bi's in Bi₂Se₃ by over half.", "The gradients are those of the magnetic state, whose order, uneven filling of the orbitals or slight distortion can give a site a gradient or an asymmetry that the structure's symmetry forbids. Where it makes a site's atoms differ, the largest is given. An NQR line leaves out the hyperfine field of that order, which would split it.", "The remaining notes are on the crystal's structure and ground state.", "r²SCAN can give a metal moments that are too large, or that the real one lacks, and can choose the wrong order."], "caution": "Some of these results are doubtful; see the notes after them.", "values": {"sites": {"Ba1": {"Vzz_1e21_V_per_m2": -5.52, "asymmetry": 0.81, "isotope": "137Ba", "quadrupole_coupling_size_MHz": 31.5, "highest_NQR_line_MHz": 17.4}, "Ba2": {"Vzz_1e21_V_per_m2": -3.38, "asymmetry": 0.91, "isotope": "137Ba", "quadrupole_coupling_size_MHz": 19.3, "highest_NQR_line_MHz": 10.9}, "Ba3": {"Vzz_1e21_V_per_m2": 2.08, "asymmetry": 0.26, "isotope": "137Ba", "quadrupole_coupling_size_MHz": 11.9, "highest_NQR_line_MHz": 6.0}, "Ba4": {"Vzz_1e21_V_per_m2": -4.93, "asymmetry": 0.78, "isotope": "137Ba", "quadrupole_coupling_size_MHz": 28.2, "highest_NQR_line_MHz": 15.4}, "Zn": {"Vzz_1e21_V_per_m2": 0.69, "asymmetry": 0.44, "Vzz_axis": "at 58° to its shortest bond (to Ba)", "isotope": "67Zn", "quadrupole_coupling_size_MHz": 2.04, "highest_NQR_line_MHz": 0.591}, "Sn": {"Vzz_1e21_V_per_m2": -4.39, "asymmetry": 0.81}}}, "structure": {"cell": {"a": 21.744, "b": 5.883, "c": 8.126, "beta": 103.39}, "sites": [["Ba", "4i", 0.0918, 0, 0.4415], ["Ba", "4i", 0.1589, 0, 0.9581], ["Ba", "4i", 0.2898, 0, 0.6934], ["Ba", "4i", 0.4684, 0, 0.2041], ["Zn", "2a", 0, 0, 0], ["Sn", "4i", 0.3076, 0, 0.2753]], "relaxed_in": "r²SCAN", "starting_structure": "a calculated one from the Alexandria database"}, "ground_state": {"method": "r²SCAN", "program": "dft", "energy_above_hull_meV_per_atom": 42, "magnetic_order": "antiferromagnetic"}, "notes_on_the_results": {"notes": ["At Zn, a coarser mesh of k-points changes the gradient by 6%.", "At Ba1, Ba2, Ba3, Ba4 and Sn, a coarser mesh of k-points may change the gradient by up to a quarter, or by 0.04 × 10²¹ V/m² where it is small.", "Where the asymmetry is near 1, Vzz's sign and axis say little."]}, "run_times": {"this_property": ["r²SCAN single point with electric field gradients, 2 runs (22 atoms, spin-polarised): 7.5 min (100 k-points) and 11 min (192 k-points) on 16 vCPUs (AMD EPYC)."]}}